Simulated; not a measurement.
{"formula": "Fe8Ge", "space_group": "I4/mmm", "property": "Bader charges", "method": {"name": "r²SCAN, with Bader's analysis of the density", "program": "our DFT code", "known_error": "In our tests on over 100 crystals, our DFT code's and VASP's mean charges of an element differed by 0.01 e in the median, and by about 0.3 e at most, in perchlorates, where our DFT code's match a calculation with all the electrons."}, "notes": ["A Bader charge is not an oxidation state: in a salt it's usually smaller, and in an alloy it also counts how the atoms share the space.", "Our own script averages the atoms' charges, and gives any maximum of the density on a bond between two like atoms of a non-metal or metalloid to those atoms.", "Electrons between the atoms, as in an electride, count as an atom's unless the density has a maximum there.", "The remaining notes are on the crystal's structure and ground state.", "r²SCAN puts the magnetic metals Cr, Fe and Co too low in energy beside many of their compounds, so one that has been made can seem unstable, most of all where that element is among its competing phases.", "r²SCAN can give a metal moments that are too large, or that the real one lacks, and can choose the wrong order."], "values": {"mean_charges_e": {"Fe": 0.05, "Ge": -0.42}, "mean_basin_volumes_Å3": {"Fe": 11.8, "Ge": 14.6}}, "structure": {"cell": {"a": 7.402, "c": 3.977}, "sites": [["Fe", "8h", 0.3347, 0.3347, 0], ["Fe", "8i", 0.3325, 0, 0], ["Ge", "2a", 0, 0, 0]], "relaxed_in": "r²SCAN", "starting_structure": "a calculated one from the Alexandria database"}, "ground_state": {"method": "r²SCAN", "program": "our DFT code", "energy_above_hull_meV_per_atom": 87, "magnetic_order": "ferromagnetic"}, "run_times": {"this_property": ["Our DFT code, r²SCAN single point with Bader charges (9 atoms, 1,029 k-points, spin-polarised): 35 s on 16 vCPUs (AMD EPYC)."]}}